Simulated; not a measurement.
{"series": "Permittivity and gap: perovskite BaZrO₃ with 1 M for Ba and 1 Li for Ba in 8 formula units, in the lowest arrangement found, stress-free", "what_changes": "M", "about": "These values are gathered from the members' own records, and the series may have further members that aren't given here. A pair of members is compared in the methods that have both. The methods disagree on it if two put it in opposite orders, each by more than any stated margin, and it's otherwise too close to tell if one is within that margin. Signs are counted likewise. A percentage is null where the mean size is within the margin. Agreement between methods doesn't show that they're right.", "quantities": [{"quantity": "1000 over the mean static permittivity", "methods_and_checks": ["DFT in VASP at 0 K, in small ordered cells, from structures that the learned potential PET-MAD proposed. Each functional has its own relaxations. A ferroelectric cell's permittivity is that of one frozen domain. So a dopant or strain that makes it more polar can lower it here, and yet raise it at room temperature, by bringing the Curie point nearer. No such permittivity has a check against measurements. Of the checks against measurements that bear on such cells, r²SCAN+rVV10 passed 2 and missed 1, as the members' records say. It missed the check of changes with doping and alloying. A doped cell is one arrangement in one shape of cell, either of which can decide the sign of a change."], "members": [{"member": "Bi", "note": "By formal charges, its ions' shifts give a polarisation in µC/cm² of 21.9 in r²SCAN+rVV10, 22.8 in PBEsol and 22.6 in the LDA. Its own record lists a doubt.", "r²SCAN+rVV10": 30.1, "PBEsol": 26.2, "LDA": 28.1}, {"member": "La", "note": "By formal charges, its ions' shifts give a polarisation in µC/cm² of 6.8 in r²SCAN+rVV10, 7.8 in PBEsol and 8.6 in the LDA. Its own record lists a doubt.", "r²SCAN+rVV10": 16.5, "PBEsol": 14.6, "LDA": 20.2}], "agreement": {"margin": 0.4, "all methods": {"on_each_member's_sign": {"agree": 2, "disagree": 0}, "on_each_pair's_order": {"agree": 1, "disagree": 0}}, "PBEsol against r²SCAN+rVV10": {"on_each_member's_sign": {"agree": 2, "disagree": 0}, "on_each_pair's_order": {"agree": 1, "disagree": 0}, "mean_difference": -2.9, "mean_absolute_difference_as_percent_of_the_mean_size": 12.4, "mean_absolute_difference_in_changes_between_members_as_percent_of_their_mean_size": 14.7}, "LDA against r²SCAN+rVV10": {"on_each_member's_sign": {"agree": 2, "disagree": 0}, "on_each_pair's_order": {"agree": 1, "disagree": 0}, "mean_difference": 0.85, "mean_absolute_difference_as_percent_of_the_mean_size": 12.2, "mean_absolute_difference_in_changes_between_members_as_percent_of_their_mean_size": 41.9}}}, {"quantity": "the permittivity between fields of ±1 MV/cm along the most polarisable axis", "methods_and_checks": ["DFT in VASP at 0 K, in small ordered cells, from structures that the learned potential PET-MAD proposed. Each functional has its own relaxations. For such cells it has no check against measurements. A doped cell is one arrangement in one shape of cell, either of which can decide the sign of a change."], "members": [{"member": "Bi", "note": "Its own record lists a doubt.", "r²SCAN+rVV10": 34.2, "PBEsol": 40.1, "LDA": 38.1}, {"member": "La", "note": "The field switches it in PBEsol. Its own record lists a doubt.", "r²SCAN+rVV10": 78.8, "PBEsol": 108.0, "LDA": 79.2}], "agreement": {"margin": 2.4, "all methods": {"on_each_member's_sign": {"agree": 2, "disagree": 0}, "on_each_pair's_order": {"agree": 1, "disagree": 0}}, "PBEsol against r²SCAN+rVV10": {"on_each_member's_sign": {"agree": 2, "disagree": 0}, "on_each_pair's_order": {"agree": 1, "disagree": 0}, "mean_difference": 17.6, "mean_absolute_difference_as_percent_of_the_mean_size": 31.1, "mean_absolute_difference_in_changes_between_members_as_percent_of_their_mean_size": 52.2}, "LDA against r²SCAN+rVV10": {"on_each_member's_sign": {"agree": 2, "disagree": 0}, "on_each_pair's_order": {"agree": 1, "disagree": 0}, "mean_difference": 2.15, "mean_absolute_difference_as_percent_of_the_mean_size": 3.8, "mean_absolute_difference_in_changes_between_members_as_percent_of_their_mean_size": 7.8}}}, {"quantity": "the gap, in eV", "methods_and_checks": ["DFT in VASP at 0 K, in small ordered cells, from structures that the learned potential PET-MAD proposed. Each functional has its own relaxations, but for the hybrids and any G₀W₀, which are on the r²SCAN+rVV10 structures. Of the checks against measurements that bear on such cells, HSE06 passed 1 and missed none, as the members' records say. A doped cell is one arrangement in one shape of cell, either of which can decide the sign of a change."], "members": [{"member": "Bi", "note": "Its own record lists a doubt.", "r²SCAN+rVV10": 3.91, "PBEsol": 3.38, "LDA": 3.39, "HSE06": 4.92, "dielectric-dependent hybrid": 5.26}, {"member": "La", "note": "Its own record lists a doubt.", "r²SCAN+rVV10": 3.91, "PBEsol": 3.39, "LDA": 3.42, "HSE06": 4.93, "dielectric-dependent hybrid": 5.27}], "agreement": {"margin": 0.02, "all methods": {"on_each_member's_sign": {"agree": 2, "disagree": 0}, "on_each_pair's_order": {"agree": 0, "disagree": 0, "too_close_to_tell": 1}}, "PBEsol against r²SCAN+rVV10": {"on_each_member's_sign": {"agree": 2, "disagree": 0}, "on_each_pair's_order": {"agree": 0, "disagree": 0, "too_close_to_tell": 1}, "mean_difference": -0.525, "mean_absolute_difference_as_percent_of_the_mean_size": 13.4, "mean_absolute_difference_in_changes_between_members_as_percent_of_their_mean_size": null}, "LDA against r²SCAN+rVV10": {"on_each_member's_sign": {"agree": 2, "disagree": 0}, "on_each_pair's_order": {"agree": 0, "disagree": 0, "too_close_to_tell": 1}, "mean_difference": -0.505, "mean_absolute_difference_as_percent_of_the_mean_size": 12.9, "mean_absolute_difference_in_changes_between_members_as_percent_of_their_mean_size": null}, "HSE06 against r²SCAN+rVV10": {"on_each_member's_sign": {"agree": 2, "disagree": 0}, "on_each_pair's_order": {"agree": 0, "disagree": 0, "too_close_to_tell": 1}, "mean_difference": 1.01, "mean_absolute_difference_as_percent_of_the_mean_size": 26.0, "mean_absolute_difference_in_changes_between_members_as_percent_of_their_mean_size": null}, "dielectric-dependent hybrid against r²SCAN+rVV10": {"on_each_member's_sign": {"agree": 2, "disagree": 0}, "on_each_pair's_order": {"agree": 0, "disagree": 0, "too_close_to_tell": 1}, "mean_difference": 1.35, "mean_absolute_difference_as_percent_of_the_mean_size": 34.7, "mean_absolute_difference_in_changes_between_members_as_percent_of_their_mean_size": null}}}]}